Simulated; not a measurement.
{"property": "how strain changes a hop's barrier", "host": "zinc-blende InP", "formula": "InP", "defect": "an interstitial Pd", "symbol": "Pd_i", "method": "Plane-wave PAW DFT, in a supercell of 256 sites with one k-point away from Γ, Gaussian smearing of 0.01 eV and no symmetry, at 0 K and without vibrations, dispersion or spin–orbit coupling. The starts are the lowest form and the highest saddle of the lowest path for long-range travel that a search with elastic bands had found in r²SCAN, without strain and with an older build. r²SCAN relaxed the atoms to 0.005 eV/Å without strain, and to 0.01 at each strain of the series. The saddle, to twice those forces, came from a minimum-mode search that tested its curvature and order once but not its ends, and was mostly followed by relaxations across that mode and our own Newton steps along it. HSE06 and PBEsol each moved the atoms again, without strain. Each method has its own lattice and elastic constants, and its cutoff's middle is 450 eV in r²SCAN, 390 eV in HSE06 and 390 eV in PBEsol. Each relaxed cell was searched for lower electronic states. A strained one starts from the unstrained structure and magnetic order, so another form may come lower under strain. Dipoles come from the stress less the perfect supercell's, averaged over the defect's own symmetry.", "known_error": "This kind missed its check against measurements. The main methods missed five measured migration volumes, all small, by 93% of their mean size on average. Only one was in a host with a gap, germanium, where r²SCAN has the right sign but over twice the size. No saddle's anisotropy was checked. A migration volume can depend on the supercell's size, mostly in oxides and Ge. In r²SCAN a larger supercell changed 13 of 77 migration volumes by over 10% and 0.5 Å³, with a median of 19% among those. Ten of them were among the 32 in oxides, and two among the five in Ge.", "definitions": "Strain and stress are positive in tension. The conventional cell's a lies along x and its b in the plane of x and y, and tensors are listed as xx, yy, zz, yz, xz and xy. The elastic dipole is minus the formation energy's slope in the strain, with the atoms' chemical potentials fixed. The relaxation volume is that energy's slope in the pressure, where 1 Å³ is 6.24 meV/GPa. It's the crystal's change of volume at a fixed number of sites. An atom's listed neighbours are only its nearest, and may leave out bonds that are over about a tenth longer. The barrier is the saddle's energy over the lowest form's, which needn't lie beside it, and leaves out the defect's formation. The migration dipole is the saddle's less the mean over the lowest form's orientations, and a positive migration volume means that pressure raises the barrier. Under biaxial strain the crystal is a film on the named plane with a free face, and under uniaxial stress a bar along the named direction with free sides, both by linear elasticity. Slopes are for the printed orientation under each equivalent plane or direction. The series takes at each sign the one that lowers the energy most, as if the defect could turn, and does so for the form and the saddle separately, so it gives the easiest copy of this hop, which needn't be enough for long-range travel. The barrier's slopes hold only while a strain splits the lowest form's orientations by less than kT.", "notes": ["This charge needn't be the stable one at a given Fermi level."], "host_crystal": {"space_group": "F-43m", "a_b_c_Å": {"r²SCAN": [5.907, 5.907, 5.907], "HSE06": [5.902, 5.902, 5.902], "PBEsol": [5.878, 5.878, 5.878]}, "volume_per_atom_Å3": {"r²SCAN": 25.76, "HSE06": 25.7, "PBEsol": 25.39}, "bulk_modulus_GPa": {"r²SCAN": 68, "HSE06": 69, "PBEsol": 67}, "elastic_constants_in_r²SCAN_GPa": {"C11": 98, "C12": 53, "C44": 46}, "band_gap_eV": {"r²SCAN": 1.03, "HSE06": 1.36, "PBEsol": 0.57}, "gap_under_pressure_meV_per_GPa": {"r²SCAN": 85.5, "HSE06": 88.5, "PBEsol": 80.2}}, "lowest_form": {"charge": 0, "net_spin_μB": 0, "structure_in_r²SCAN": {"point_group_within_0.04_Å": "3m", "in_words": "One Pd lies between the sites, with 3 P at 2.49 Å and 3 In at 2.72 Å.", "nearest_atoms_Å": ["Pd 0.00 0.00 0.00", "P -1.13 -1.13 1.91", "P 1.91 -1.13 -1.13", "P -1.13 1.90 -1.13", "In 0.38 0.38 -2.67", "In 0.38 -2.67 0.38", "In -2.67 0.38 0.38"]}, "Bader_charges_and_volumes_in_r²SCAN": "Pd -0.26 e and 20.1 Å³; the perfect host's In +0.98 e and 21.6 Å³; the perfect host's P -0.98 e and 30.0 Å³", "elastic_dipole_eV": {"r²SCAN": [4.2, 4.2, 4.2, 0.1, 0.1, 0.1], "HSE06": [3.9, 3.9, 3.9, 0.0, 0.0, 0.0], "PBEsol": [3.1, 3.1, 3.1, 0.0, 0.0, 0.0]}, "relaxation_volume_Å3": {"r²SCAN": 9.8, "HSE06": 8.9, "PBEsol": 7.3}}, "saddle": {"charge": 0, "net_spin_μB": 0, "structure_in_r²SCAN": {"point_group_within_0.04_Å": "mm2", "in_words": "One Pd lies between the sites, with 1 P at 2.51 Å, 2 In at 2.60 Å, 2 In at 2.81 Å and 4 P at 2.99 Å.", "nearest_atoms_Å": ["Pd 0.00 0.00 0.00", "P 0.00 0.00 -2.51", "In -1.64 -1.64 -1.17", "In 1.64 1.64 -1.17", "In -1.47 1.47 1.90", "In 1.47 -1.47 1.90", "P -0.04 -2.97 0.40", "P 2.97 0.04 0.40", "P -2.97 -0.04 0.40", "P 0.04 2.97 0.40"]}, "Bader_charges_and_volumes_in_r²SCAN": "Pd -0.20 e and 19.4 Å³", "elastic_dipole_eV": {"r²SCAN": [4.4, 4.4, 4.3, 0.0, 0.0, 2.0], "HSE06": [4.3, 4.3, 4.2, 0.0, 0.0, 1.9], "PBEsol": [3.7, 3.7, 3.9, 0.0, 0.0, 1.9]}, "relaxation_volume_Å3": {"r²SCAN": 10.3, "HSE06": 10.0, "PBEsol": 9.1}}, "hop": {"largest_moves_between_its_ends": "Pd by (-3.0, 3.0, 0.0) Å", "barrier_eV": {"r²SCAN": 0.58, "HSE06": 0.59, "PBEsol": 0.59}, "migration_dipole_eV": {"r²SCAN": [0.3, 0.3, 0.1, 0.0, 0.0, 2.0], "HSE06": [0.5, 0.5, 0.4, 0.0, 0.0, 1.9], "PBEsol": [0.7, 0.7, 0.9, 0.0, 0.0, 1.9]}, "migration_volume_Å3": {"r²SCAN": 0.5, "HSE06": 1.0, "PBEsol": 1.8}, "slopes_of_the_barrier": {"meV_per_%_of_biaxial_strain": {"(0 0 1)": {"r²SCAN": -4, "HSE06": -5, "PBEsol": -3}, "(0 1 0), (1 0 0)": {"r²SCAN": -1, "HSE06": -3, "PBEsol": -8}}, "meV_per_%_of_strain_under_uniaxial_stress": {"[1 1 0]": {"r²SCAN": -22, "HSE06": -22, "PBEsol": -21}, "[1 -1 0]": {"r²SCAN": 18, "HSE06": 16, "PBEsol": 18}, "[1 0 -1], [0 1 1], [0 1 -1], [1 0 1]": {"r²SCAN": -1, "HSE06": -2, "PBEsol": -4}}}, "classical_rates_with_an_assumed_prefactor_of_1e13_per_s": {"at_400_°C": {"log10_of_hops_per_s": {"r²SCAN": 8.6, "HSE06": 8.6, "PBEsol": 8.6}, "factor_at_1_GPa_of_pressure": {"r²SCAN": 0.94, "HSE06": 0.89, "PBEsol": 0.83}, "range_of_the_methods_in_decades": 0.0}}}, "agreement_of_the_methods": "Each of the defect's volumes and slopes has 3 methods. Of the 6 that aren't close to zero, they agree on every sign, and their range is a median 19% of the largest size.", "series_in_r²SCAN": {"hydrostatic_pressure": {"volume_change_%": [-1.5, 0.0, 1.5], "pressure_GPa": [1.06, 0.0, -0.99], "lowest_form": {"change_in_formation_energy_meV": [63, 0, -62], "mean_distance_from_Pd_to_its_3_nearest_P_Å": [2.491, 2.488, 2.49]}, "saddle": {"change_in_formation_energy_meV": [68, 0, -64], "mean_distance_from_Pd_to_its_1_nearest_P_Å": [2.504, 2.507, 2.508]}, "barrier_eV": [0.589, 0.585, 0.582]}, "biaxial_strain_on_(0 0 1)_unless_another_is_named": {"strain_%": [-2.0, -1.0, 0.0, 1.0, 2.0], "stress_GPa": [-1.98, -0.96, 0.0, 0.9, 1.75], "volume_change_per_unit_strain": 0.91, "lowest_form": {"change_in_formation_energy_meV": [72, 37, 0, -38, -77], "mean_distance_from_Pd_to_its_3_nearest_P_Å": [2.497, 2.489, 2.488, 2.489, 2.492]}, "saddle": {"plane": ["(0 1 0)", "(0 1 0)", null, "(0 0 1)", "(0 0 1)"], "change_in_formation_energy_meV": [53, 32, 0, -47, -106], "mean_distance_from_Pd_to_its_1_nearest_P_Å": [2.495, 2.497, 2.507, 2.485, 2.469]}, "barrier_eV": [0.565, 0.579, 0.585, 0.576, 0.556]}, "uniaxial_stress_along_[1 1 0]_unless_another_is_named": {"strain_%": [-1.0, 0.0, 1.0], "stress_GPa": [-0.94, 0.0, 0.91], "volume_change_per_unit_strain": 0.45, "lowest_form": {"direction": ["[1 -1 0]", null, "[1 1 0]"], "change_in_formation_energy_meV": [18, 0, -21], "mean_distance_from_Pd_to_its_3_nearest_P_Å": [2.484, 2.488, 2.485]}, "saddle": {"direction": ["[1 -1 0]", null, "[1 1 0]"], "change_in_formation_energy_meV": [-1, 0, -42], "mean_distance_from_Pd_to_its_1_nearest_P_Å": [2.505, 2.507, 2.479]}, "barrier_eV": [0.565, 0.585, 0.564]}}, "run_times": ["r²SCAN relaxation and search for lower states of the perfect supercell, in the DFT code (256 atoms): 167 s on 32 vCPUs (AMD EPYC).", "r²SCAN relaxation and search for lower states, in the DFT code (257 atoms): 477 s on 32 vCPUs (AMD EPYC 9755).", "r²SCAN relaxations and searches for lower states under strain of the perfect supercell, in the DFT code, 5 runs (256 atoms): 262 to 529 s each on 32 vCPUs (AMD EPYC).", "r²SCAN relaxations and searches for lower states under strain, in the DFT code (257 atoms): 3,902 s on 32 vCPUs (Intel Xeon 6975P-C).", "r²SCAN saddle search and search for lower states, in the DFT code (257 atoms): 2,035 s on 32 vCPUs (AMD EPYC 9755).", "r²SCAN saddle searches and searches for lower states under strain, in the DFT code (257 atoms): 3,678 s on 32 vCPUs (AMD EPYC 9755).", "HSE06 relaxation and search for lower states of the perfect supercell, in the DFT code (256 atoms): 72 s on one H200.", "HSE06 relaxation and search for lower states, in the DFT code (257 atoms): 89 s on one H100.", "HSE06 saddle search and search for lower states, in the DFT code (257 atoms): 79 s on one H100.", "PBEsol relaxation and search for lower states of the perfect supercell, in the DFT code (256 atoms): 129 s on 32 vCPUs (AMD EPYC).", "PBEsol relaxation and search for lower states, in the DFT code (257 atoms): 335 s on 32 vCPUs (AMD EPYC 9755).", "PBEsol saddle search and search for lower states, in the DFT code (257 atoms): 286 s on 32 vCPUs (AMD EPYC 9755)."]}